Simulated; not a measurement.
{"material": "amorphous TiO₂", "defect": "Zr in place of Ti", "method": "These results are calculated by density functional theory, in the hybrid HSE06 unless a key names another functional. The film is modelled by 6 periodic cells, with no surface, which were chosen from 8 for a low energy and a wide gap. First the learned potential PET-MAD-S 1.6 quenched them from the melt at about 50 K/ps, with springs to keep hot anions from pairing. r²SCAN then aged each by keeping whichever of over 100 local disturbances lowered it, and r²SCAN+rVV10 relaxed it to zero stress. Plain r²SCAN then relaxed its atoms once more. Each site is a random Ti atom of a cell. The film only relaxes about the defect, and isn't melted or annealed with it, so an impurity that was there during growth may be bonded otherwise. Our plane-wave PAW DFT code relaxed each charge at fixed volume and spin, first in r²SCAN (500 eV) from distorted starts and from the neighbouring charges' structures, and then in HSE06 (450 eV) from the best of those, at Γ. Spin–orbit coupling and zero-point motion are left out. Charged cells have Kumagai and Oba's correction, and vertical levels that of Gake et al., both in our own code, with the film's dielectric constants from perturbation theory in r²SCAN, at Γ in one to three of its cells.", "known_error": "In our tests, mostly on vacancies, H and main-group guests in oxides and nitrides, a site's thermodynamic level in HSE06 moved by 0.05 eV in VASP at the same structures (root mean square), by 0.2 in a cell four times as large, and by 0.2 with 60% more starts, which moved a mean of six sites by 0.1. Most hardly moved, and a few by 1 eV or more. Those starts moved HSE06's vertical levels by 0.4 eV, and formation energies in both HSE06 and r²SCAN by 0.2, apart from two sites in Si₃N₄. Where we compared them, HSE06's gaps of such cells lay from about 1.5 eV under measured ones (SiO₂ and AlN) to about 1 over (Nb₂O₅), so whether a level near an edge is in a real film's gap isn't settled.", "check_against_measurements": "In HSE06, eleven vertical levels in amorphous oxides were 0.9 eV from measured absorption, photoemission and detrapping energies (root mean square), which misses our bar of 0.6, though an absorption also has the attraction that these leave out. The error in a change was 1.2 eV, against 2.1 for predicting none. HSE06's thermodynamic levels in two silicate glasses failed against redox potentials in melts: under 80% of pairs were in order, and changes were worse than predicting none. A melt compensates each charge and these cells don't, and the errors follow the defect's charge, by about 1 eV for each unit.", "definitions": "A level is the Fermi level at which two relaxed charges are equal in energy, whatever barrier lies between them. A vertical level keeps the atoms of its first charge, and has no attraction between electron and hole. Each method's edges are its own highest filled and lowest empty levels of the same cell with nothing added. They can be tail states, and they and the film's own traps can lie on the miscoordinated atoms that a fast quench leaves. U is the level at which a charge gains an electron less that at which it loses one. It is given only at sites where every carrier is on or beside the defect, and the spin on the Zr changes in both steps with no bond between anions made or broken, so its mean needn't be the difference of the mean levels. A carrier counts as spread if under about half of it lies in a sphere of 15 atoms' volume. So small a cell can't hold a shallow, hydrogen-like state. A state with no unpaired electron is spin-restricted. Each method has its own state of each charge, which is the lowest that it found, except that one with a spread carrier has to be 0.7 eV lower to count, and one with a carrier trapped elsewhere 0.5 eV. Charges that weren't tried can be lower, as the film itself can trap further carriers. A bond is any contact within 0.45 Å of the covalent radii's sum that no third atom bridges at over 80°. Formation energies have the Fermi level at the method's own valence edge, and exchange atoms with ω-Zr and ω-Ti. They leave out what the glass itself gained, where undoing the defect shows a gain. If the Zr held all the change, its formal valence would be the charge plus 4. An atom's spin or share is that in its Voronoi cell.", "charges_tried": ["+1", "0", "−1"], "site": "1 of 6", "place_angstrom": [6.64, 3.42, 3.13], "bonds_of_the_Ti_that_was_there_in_r2scan": "O at 1.83, O at 1.88, O at 1.92, O at 1.94, O at 2.16, O at 2.19 Å", "the_host_cells_atoms_by_number_of_bonds_in_r2scan": {"O": {"2": 14, "3": 55, "4": 3}, "Ti": {"4": 1, "5": 11, "6": 22, "7": 2}}, "structure_before_relaxing_made_from_the_r2scan_host": {"lattice_angstrom": [[10.664, 0.099, 0.021], [0.099, 10.546, 0.112], [0.021, 0.118, 11.075]], "positions_angstrom": {"O1": [8.8, 3.4, 10.56], "O2": [9.72, 7.33, 10.16], "O3": [4.75, 6.49, 8.78], "O4": [3.1, 1.81, 10.62], "O5": [5.94, 9.86, 2.09], "O6": [5.13, 2.06, 8.07], "O7": [6.82, 10.5, 8.27], "O8": [3.29, 4.92, 2.75], "O9": [7.16, 10.32, 5.16], "O10": [10.29, 5.09, 1.02], "O11": [1.79, 2.48, 8.04], "O12": [2.86, 7.14, 7.31], "O13": [4.77, 0.85, 5.67], "O14": [10.26, 10.37, 5.11], "O15": [7.7, 7.9, 4.35], "O16": [4.46, 7.49, 2.28], "O17": [3.17, 9.18, 0.49], "O18": [6.52, 1.99, 11.0], "O19": [8.03, 10.03, 11.21], "O20": [10.56, 7.24, 7.83], "O21": [1.97, 7.42, 9.89], "O22": [2.68, 9.36, 2.98], "O23": [3.44, 0.05, 8.22], "O24": [3.84, 6.53, 4.94], "O25": [1.55, 10.35, 9.68], "O26": [4.18, 1.03, 3.21], "O27": [5.15, 9.0, 4.48], "O28": [8.65, 10.0, 3.05], "O29": [1.54, 6.83, 1.8], "O30": [9.84, 3.79, 7.91], "O31": [1.67, 1.27, 3.7], "O32": [7.6, 3.96, 4.65], "O33": [9.68, 2.14, 3.57], "O34": [9.09, 7.87, 1.73], "O35": [2.23, 4.7, 11.14], "O36": [9.08, 6.11, 3.54], "O37": [8.79, 5.57, 6.03], "O38": [9.51, 9.46, 8.94], "O39": [1.17, 9.17, 7.6], "O40": [0.3, 9.16, 2.86], "O41": [4.83, 3.27, 4.34], "O42": [8.1, 3.45, 1.87], "O43": [4.47, 4.78, 6.66], "O44": [0.3, 9.07, 0.34], "O45": [8.47, 1.62, 6.17], "O46": [6.2, 7.94, 11.08], "O47": [2.41, 3.32, 5.16], "O48": [3.74, 4.14, 9.2], "O49": [6.92, 1.63, 3.42], "O50": [5.19, 10.28, 10.47], "O51": [0.47, 2.68, 10.43], "O52": [5.61, 3.86, 1.54], "O53": [7.49, 5.64, 0.33], "O54": [6.21, 4.44, 9.73], "O55": [10.56, 7.53, 4.98], "O56": [2.18, 8.62, 5.2], "O57": [6.32, 6.72, 5.97], "O58": [9.71, 1.13, 1.04], "O59": [5.24, 8.75, 7.02], "O60": [1.5, 4.92, 8.7], "O61": [6.12, 5.5, 3.34], "O62": [4.41, 6.05, 11.19], "O63": [0.78, 4.79, 3.56], "O64": [0.85, 3.05, 1.94], "O65": [8.29, 8.88, 6.92], "O66": [8.31, 1.38, 9.09], "O67": [10.45, 3.67, 5.52], "O68": [1.2, 5.61, 6.14], "O69": [10.38, 1.09, 7.86], "O70": [7.39, 6.85, 8.74], "O71": [2.15, 0.57, 5.9], "O72": [7.06, 3.81, 7.34], "Ti73": [9.82, 2.92, 1.1], "Ti74": [3.1, 5.91, 9.79], "Ti75": [5.33, 3.8, 8.12], "Ti76": [3.32, 10.65, 10.24], "Ti77": [4.73, 5.55, 1.94], "Ti78": [8.93, 7.76, 8.34], "Ti79": [7.44, 5.97, 4.61], "Ti80": [0.98, 4.05, 7.27], "Ti81": [3.41, 1.68, 4.71], "Ti82": [3.72, 8.1, 3.95], "Ti83": [9.38, 8.11, 3.58], "Ti84": [5.81, 10.7, 3.7], "Ti85": [1.64, 8.59, 1.57], "Ti86": [0.62, 2.85, 3.87], "Ti87": [0.65, 8.61, 9.5], "Ti88": [4.6, 6.89, 6.95], "Ti89": [1.29, 10.05, 4.34], "Ti90": [9.83, 2.5, 9.2], "Ti91": [6.24, 6.41, 10.04], "Ti92": [1.54, 0.41, 7.6], "Ti93": [1.39, 4.95, 1.73], "Ti94": [1.28, 7.54, 6.52], "Ti95": [9.12, 6.42, 0.58], "Ti96": [3.77, 4.58, 4.9], "Ti97": [5.05, 0.29, 7.38], "Ti98": [10.35, 5.62, 4.93], "Ti99": [9.4, 9.91, 1.3], "Ti100": [5.06, 8.83, 0.93], "Ti101": [8.68, 0.77, 4.37], "Ti102": [2.23, 3.2, 9.84], "Ti103": [8.46, 3.6, 6.33], "Ti104": [6.75, 8.65, 5.86], "Ti105": [7.0, 3.58, 0.18], "Ti106": [6.84, 0.49, 10.09], "Ti107": [8.76, 10.77, 7.73], "Zr108": [6.64, 3.42, 3.13]}}, "gap_in_hse06_ev": 4.27, "gap_in_r2scan_ev": 3.01, "levels": [{"charges": "+1/0", "above_valence_edge_in_hse06_ev": 0.83, "below_conduction_edge_in_hse06_ev": 3.43, "above_valence_edge_in_r2scan_ev": 0.16, "notes_on_hse06": ["Here the spin changes on the atoms beside the Zr, and hardly on the Zr itself."]}, {"charges": "0/−1", "above_valence_edge_in_hse06_ev": 3.52, "below_conduction_edge_in_hse06_ev": 0.75, "above_valence_edge_in_r2scan_ev": 2.94, "notes_on_hse06": ["Here a carrier lies mainly on the film's atoms beyond the defect's first neighbours at charge −1, in a trap that the film has anyway or that the defect made."]}], "vertical_levels": [{"from_charge": "+1", "to_charge": "0", "above_valence_edge_in_hse06_ev": 2.38, "below_conduction_edge_in_hse06_ev": 1.88}], "states_in_hse06": [{"charge": "+1", "unpaired_electrons": 1, "carriers": "on or beside the defect", "lowest_of_the_charges_tried_at_fermi_levels": "below 0.83 eV", "formation_energy_in_r2scan_ev": -1.18, "correction_included_in_hse06_ev": 0.13, "bonds_of_the_added_Zr": "O at 2.03, O at 2.04, O at 2.04, O at 2.07, O at 2.23, O at 2.35, O at 2.60 Å", "atoms_with_most_spin": [{"atom": "O42", "spin": 0.91, "from_the_added_atom_angstrom": 2.6, "bonds": "Ti at 2.08, Ti at 2.10, Zr at 2.60 Å"}], "other_minima": [{"uncorrected_energy_over_this_in_hse06_ev": -0.42, "unpaired_electrons": 1, "carriers": "some trapped elsewhere in the film"}, {"uncorrected_energy_over_this_in_hse06_ev": 0.25, "unpaired_electrons": 1}], "unpaired_electrons_tried_in_either_method": [1], "starts": {"HSE06": 5, "r²SCAN": 9}, "largest_force_ev_per_angstrom": 0.021, "relaxed_positions_of_atoms_that_moved_over_0.15_angstrom": {"O6": [5.21, 2.03, 8.33], "O8": [3.21, 4.97, 2.41], "O12": [2.85, 6.99, 7.53], "O13": [4.67, 1.05, 5.91], "O20": [10.46, 7.07, 7.53], "O26": [4.63, 1.38, 3.36], "O31": [1.86, 1.33, 3.71], "O32": [7.38, 3.9, 4.71], "O33": [9.82, 2.09, 3.68], "O35": [2.09, 4.81, 10.97], "O41": [4.36, 3.51, 4.47], "O43": [4.35, 4.76, 6.78], "O47": [2.19, 3.2, 5.47], "O49": [7.17, 1.55, 3.33], "O60": [1.56, 4.89, 8.52], "O68": [1.45, 5.52, 5.97], "Ti73": [10.0, 2.93, 0.94], "Ti74": [2.99, 6.03, 9.4], "Ti77": [4.69, 5.62, 1.75], "Ti80": [0.99, 3.89, 7.11], "Ti84": [6.03, 10.67, 3.58], "Ti87": [0.66, 8.72, 9.62], "Ti96": [3.35, 4.81, 5.34], "Zr108": [6.05, 3.26, 3.31]}}, {"charge": "0", "unpaired_electrons": 0, "lowest_of_the_charges_tried_at_fermi_levels": "above 0.83 eV and below 3.52 eV", "formation_energy_in_r2scan_ev": -1.01, "bonds_of_the_added_Zr": "O at 2.00, O at 2.00, O at 2.04, O at 2.12, O at 2.18, O at 2.21 Å", "unpaired_electrons_tried_in_either_method": [0], "starts": {"HSE06": 1, "r²SCAN": 8}, "largest_force_ev_per_angstrom": 0.043, "relaxed_positions_of_atoms_that_moved_over_0.15_angstrom": {"O8": [3.22, 4.95, 2.5], "O12": [2.84, 6.94, 7.5], "O20": [10.48, 7.16, 7.63], "O35": [2.13, 4.76, 11.01], "O41": [4.64, 3.34, 4.32], "O42": [8.09, 3.4, 1.73], "O47": [2.4, 3.29, 5.46], "O52": [5.59, 3.99, 1.34], "O60": [1.56, 4.87, 8.54], "O62": [4.33, 6.12, 11.05], "Ti73": [9.81, 2.95, 0.95], "Ti74": [3.02, 6.01, 9.44], "Ti77": [4.64, 5.62, 1.73], "Ti80": [1.05, 3.91, 7.1], "Ti96": [3.65, 4.62, 5.09], "Zr108": [6.47, 3.4, 3.09]}}, {"charge": "−1", "unpaired_electrons": 1, "carriers": "some trapped elsewhere in the film", "lowest_of_the_charges_tried_at_fermi_levels": "above 3.52 eV", "formation_energy_in_r2scan_ev": 1.92, "correction_included_in_hse06_ev": -0.07, "bonds_of_the_added_Zr": "O at 1.99, O at 1.99, O at 2.04, O at 2.09, O at 2.20, O at 2.21 Å", "atoms_with_most_spin": [{"atom": "Ti74", "spin": 0.84, "from_the_added_atom_angstrom": 6.2, "bonds": "O at 1.96, O at 2.01, O at 2.07, O at 2.12, O at 2.12, O at 2.15, O at 2.64 Å"}], "other_minima": [{"uncorrected_energy_over_this_in_hse06_ev": 0.06, "unpaired_electrons": 1}], "unpaired_electrons_tried_in_either_method": [1], "starts": {"HSE06": 3, "r²SCAN": 9}, "largest_force_ev_per_angstrom": 0.027, "relaxed_positions_of_atoms_that_moved_over_0.15_angstrom": {"O49": [6.96, 1.47, 3.45], "O52": [5.61, 3.95, 1.39]}}]}